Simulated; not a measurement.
{"formula": "ScMoO4F", "space_group": "C2/m", "property": "spin–orbit splittings at the band edges", "method": {"name": "r²SCAN with spin–orbit coupling", "program": "dft", "known_error": "In our tests on 11 semiconductors with no atom heavier than tellurium, r²SCAN's split-off energies were typically 5% under the measured ones (in Carrier and Wei, arXiv:cond-mat/0403409), while its gaps are usually too narrow, and its spin splittings have had only one test against measurement (Sakano et al., arXiv:1205.3005)."}, "notes": ["The bands, and so the gap, were made self-consistent with spin–orbit coupling, with no atom moved.", "The crystal has an inversion, which with time reversal keeps every level twofold, so no band's spins are split.", "Coordinates of k are in the reciprocal axes of the conventional cell.", "The remaining notes are on the crystal's structure and ground state.", "In a wide-gap oxide of Ti, V, Nb, Ta, Mo or W, the gap in r²SCAN is typically 0 to 15% below the measured edge of absorption, by our tests."], "caution": "The crystal's structure or ground state is in some doubt; see the notes after the results.", "values": {"r²SCAN_gap_without_the_coupling_eV": 4.17, "r²SCAN_gap_with_the_coupling_eV": 4.17, "valence_top_at": "Γ", "conduction_bottom_at": "zone-boundary point k = (0, 0, 0.5)", "valence_spin_splitting_meV": 0, "valence_spin_splitting_coefficient_α_eV_Å": 0, "conduction_spin_splitting_meV": 0, "conduction_spin_splitting_coefficient_α_eV_Å": 0}, "structure": {"cell": {"a": 9.131, "b": 7.046, "c": 8.259, "beta": 118.76}, "sites": [["Sc", "4i", 0.178, 0, 0.1868], ["Mo", "4i", 0.3645, 0, 0.7054], ["O", "4i", 0.2321, 0, 0.464], ["O", "4i", 0.4257, 0, 0.2482], ["O", "8j", 0.1734, 0.296, 0.1975], ["F", "4i", 0.0756, 0, 0.9075]], "relaxed_in": "r²SCAN", "starting_structure": "a calculated one from the Open Quantum Materials Database"}, "ground_state": {"method": "r²SCAN", "program": "dft", "energy_above_hull_meV_per_atom": 19, "magnetic_order": "none"}, "notes_on_the_results": {"notes": ["Without the coupling, neither edge is a threefold level that lies clear of the other bands, so no split-off energy is given.", "The remaining notes are on the crystal's structure and ground state.", "The crystal's relaxation moved far from the starting structure."]}, "run_times": {"this_property": ["r²SCAN+SOC single point with band energies (14 atoms, 45 k-points, with a search for the band edges over many further k-points): 14 s on 16 vCPUs (AMD EPYC)."]}}